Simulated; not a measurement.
{"formula": "La2CoRh4P3", "space_group": "P-4m2", "property": "electric field gradients and quadrupole couplings", "method": {"name": "r²SCAN", "program": "dft", "known_error": "In our tests on 74 crystals, none a known magnet or with a U, 83 quadrupole couplings lay typically 10% from the measured ones, but small ones can be far off, and in four salts with nearly degenerate d orbitals Fe's Mössbauer splittings were mostly 1.6 to 3 times too large."}, "notes": ["The gradients are for atoms at rest. Vzz is the tensor's principal value of largest size. A coupling is the size of eQVzz/h, for the isotope's tabulated quadrupole moment Q (Stone, IAEA, INDC(NDS)-0833, 2021). A site's number counts its element's sites in the structure's order.", "The gradients are those of the magnetic state, whose order, uneven filling of the orbitals or slight distortion can give a site a gradient or an asymmetry that the structure's symmetry forbids. Where it makes a site's atoms differ, the largest is given. An NQR line leaves out the hyperfine field of that order, which would split it.", "The remaining notes are on the crystal's structure and ground state.", "r²SCAN puts the magnetic metals Cr, Fe and Co too low in energy beside many of their compounds, so one that has been made can seem unstable, most of all where that element is among its competing phases.", "r²SCAN can give a metal moments that are too large, or that the real one lacks, and can choose the wrong order."], "caution": "The crystal's structure or ground state is in some doubt; see the notes after the results.", "structure": {"cell": {"a": 4.136, "c": 9.896}, "sites": [["La", "2g", 0, 0.5, 0.2455], ["Co", "1a", 0, 0, 0], ["Rh", "1c", 0.5, 0.5, 0.5], ["Rh", "1d", 0, 0, 0.5], ["Rh", "2g", 0, 0.5, 0.8755], ["P", "1b", 0.5, 0.5, 0], ["P", "2g", 0, 0.5, 0.6348]], "relaxed_in": "r²SCAN", "starting_structure": "a calculated one from the Alexandria database"}, "values": {"sites": {"La": {"Vzz_1e21_V_per_m2": -0.88, "asymmetry": 0.29, "isotope": "139La", "quadrupole_coupling_size_MHz": 4.37, "highest_NQR_line_MHz": 0.928}, "Co": {"Vzz_1e21_V_per_m2": -4.25, "asymmetry": 0.0, "Vzz_axis": "along c", "isotope": "59Co", "quadrupole_coupling_size_MHz": 43.2, "highest_NQR_line_MHz": 9.26}, "Rh1": {"Vzz_1e21_V_per_m2": -5.15, "asymmetry": 0.0}, "Rh2": {"Vzz_1e21_V_per_m2": -3.02, "asymmetry": 0.0}, "Rh3": {"Vzz_1e21_V_per_m2": 10.2, "asymmetry": 0.31}, "P1": {"Vzz_1e21_V_per_m2": -0.89, "asymmetry": 0.0}, "P2": {"Vzz_1e21_V_per_m2": -1.5, "asymmetry": 0.36}}}, "ground_state": {"method": "r²SCAN", "program": "dft", "energy_above_hull_meV_per_atom": 73, "magnetic_order": "ferromagnetic", "kind_of_order_is_decided_in_this_method": false}, "notes_on_the_results": {"notes": ["By Löwdin's projections, Co's d orbitals hold 7.62 electrons, and dxy + dx²−y² − (dxz + dyz)/2 − dz² is −0.19, with z along the axis of Vzz. These counts move charge from anions to cations, so they compare only between sites with like neighbours, and to about 0.03 electron. A positive imbalance makes Vzz more positive, but uneven p orbitals, which aren't counted, often outweigh it.", "At La, Rh1, Rh2, Rh3, P1 and P2, a coarser mesh of k-points may change the gradient by up to a quarter, or by 0.04 × 10²¹ V/m² where it is small.", "The remaining notes are on the crystal's structure and ground state.", "The magnetic order is undecided, since the lowest states are too close to rank with confidence."]}, "run_times": {"this_property": ["r²SCAN single point with electric field gradients, 2 runs (10 atoms, spin-polarised): 33 s (1,152 k-points) and 59 s (2,352 k-points) on 16 vCPUs (AMD EPYC).", "r²SCAN single point (10 atoms, 864 k-points, spin-polarised): 80 s on 16 vCPUs (Intel Xeon).", "Together these used 46 vCPU-minutes."]}}